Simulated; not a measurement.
{"formula": "Ba2TiO4", "space_group": "P2_1/c", "property": "electric field gradients and quadrupole couplings", "method": {"name": "r²SCAN", "program": "dft", "known_error": "In our tests on 74 crystals, 83 quadrupole couplings of various elements lay typically 10% from the measured ones, and within 25% four times in five, though small ones can be far off."}, "notes": ["The gradients are for atoms at rest. Vzz is the tensor's principal value of largest size. A coupling is the size of eQVzz/h, for the isotope's tabulated quadrupole moment Q (Stone, IAEA, INDC(NDS)-0833, 2021). A site's number counts its element's sites in the structure's order.", "The remaining notes are on the crystal's structure and ground state.", "In a wide-gap oxide of Ti, V, Nb, Ta, Mo or W, the gap in r²SCAN is typically 0 to 15% below the measured edge of absorption, by our tests."], "caution": "Some of these results are doubtful; see the notes after them.", "structure": {"cell": {"a": 6.147, "b": 7.682, "c": 11.873, "beta": 117.45}, "sites": [["Ba", "4e", 0.0252, -0.0011, 0.3007], ["Ba", "4e", 0.3069, 0.1595, 0.0744], ["Ti", "4e", 0.3434, 0.72, 0.0828], ["O", "4e", 0.1425, 0.6754, 0.6375], ["O", "4e", 0.2591, 0.6813, 0.428], ["O", "4e", 0.2791, 0.0091, 0.5656], ["O", "4e", 0.3336, 0.2397, 0.8116]], "relaxed_in": "r²SCAN", "starting_structure": "a measured one from the Crystallography Open Database"}, "values": {"sites": {"Ba1": {"Vzz_1e21_V_per_m2": 7.91, "asymmetry": 0.92, "isotope": "137Ba", "quadrupole_coupling_size_MHz": 45.1, "highest_NQR_line_MHz": 25.5}, "Ba2": {"Vzz_1e21_V_per_m2": -8.09, "asymmetry": 0.65, "isotope": "137Ba", "quadrupole_coupling_size_MHz": 46.2, "highest_NQR_line_MHz": 24.7}, "Ti": {"Vzz_1e21_V_per_m2": 2.17, "asymmetry": 0.37, "Vzz_axis": "along c", "isotope": "49Ti", "quadrupole_coupling_size_MHz": 13.0, "highest_NQR_line_MHz": 2.74}, "O1": {"Vzz_1e21_V_per_m2": -1.15, "asymmetry": 0.25, "isotope": "17O", "quadrupole_coupling_size_MHz": 0.711, "highest_NQR_line_MHz": 0.211}, "O2": {"Vzz_1e21_V_per_m2": -0.79, "asymmetry": 0.62, "isotope": "17O", "quadrupole_coupling_size_MHz": 0.491, "highest_NQR_line_MHz": 0.138}, "O3": {"Vzz_1e21_V_per_m2": 1.12, "asymmetry": 0.73, "isotope": "17O", "quadrupole_coupling_size_MHz": 0.694, "highest_NQR_line_MHz": 0.192}, "O4": {"Vzz_1e21_V_per_m2": 1.46, "asymmetry": 0.43, "isotope": "17O", "quadrupole_coupling_size_MHz": 0.901, "highest_NQR_line_MHz": 0.261}}}, "ground_state": {"method": "r²SCAN", "program": "dft", "energy_above_hull_meV_per_atom": 0, "magnetic_order": "none"}, "notes_on_the_results": {"notes": ["Where the asymmetry is near 1, Vzz's sign and axis say little."]}, "run_times": {"this_property": ["r²SCAN single point with electric field gradients (28 atoms, 80 k-points): 19 s on 16 vCPUs (Intel Xeon)."]}}